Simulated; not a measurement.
{"step": "cyclo[CCHCHCHCHCH]* + O* → cyclo[CCCHCHCHCH]* + OH*", "face": "Ru(0001)", "about": "Part of a network of reactions for the thermal atomic layer deposition of Ru on itself. The slab was cut from the crystal at rev-vdW-DF2's lattice (a = 2.711, c = 4.276 Å), and is 6.4 Å thick, with its lowest 50% of atoms held. In rev-vdW-DF2's tests of this slab with Cl, CO and an adatom, a finer k-mesh than the energies' moved an energy of adsorption by up to 0.01 eV (0.5%), a wider cell (where the site was the same) by 0.01 eV (0.6%), and more held layers by 0.07 eV (3.3%), where the percentages are of those energies' mean size.", "method": "Plane-wave PAW DFT in our DFT code. rev-vdW-DF2 made the structures and vibrations, from starts that learned potentials proposed, and r²SCAN+rVV10, optB88-vdW and RPBE are single points on those structures. optB88-vdW is close kin to rev-vdW-DF2, so their agreement shows little, and RPBE has no dispersion, so it binds large fragments too weakly. A star marks what is adsorbed. Each fragment is alone in its cell on a clean face, where a film that grows is crowded and rough. Energies are electronic, with no zero-point energy unless they say so. The slab is Ru64, with its lowest 32 atoms held, in a cell of 1.02 nm² by 25 Å, with a dipole correction. Its k-mesh is 2×2 shifted for structures and 3×3 shifted for energies, which are extrapolated from a Gaussian smearing of 0.2 eV. Each energy had a search for lower electronic states. rev-vdW-DF2's also tested for a magnet, and the other methods have spin only where it found one. Wavenumbers are with the slab held still, so by the reduced mass the stretch of a bond to one of its atoms is too low, by up to about half where that atom is much the lighter. Reactants and products are each at their lowest found, and apart, from runs that aren't among those timed here. Atoms count as bonded within 1.22 times the sum of their covalent radii plus 0.1 Å, and hollows of different stacking aren't told apart.", "search": "The learned potential PET-MAD began 18 scans and 40 guesses with the bonds half made, and refined the lowest, which it also tried at 24 other places. Another learned potential climbed from 32 copies of the lowest tops. DFT tried 4 of the lowest paths, and a lower one may exist. Moves between sites and conformers are taken to be faster than the step. One calculator jumped between all these structures, which is the likely cause of any warning on its trajectory's energy.", "known_errors": ["Against 15 barriers of small molecules on Ru, Rh, Ir and NiAl, derived from measurements (three are those of functionals that match molecular beams, one of them RPBE), the mean absolute error was 0.41 eV (46% of the mean size) in rev-vdW-DF2, 0.50 (55%) in r²SCAN+rVV10, 0.35 (39%) in optB88-vdW and 0.16 (18%) in RPBE. On average rev-vdW-DF2 put the 7 from the gas 0.56 eV (77%) too low, the 5 splittings on the surface 0.29 eV (31%) too low and the 3 recombinations 0.28 eV (22%) too high. In rev-vdW-DF2, 29 differences between them of over 0.2 eV (0.87 on average) were 58% off, and 86% had the right sign. So rev-vdW-DF2 missed our pass mark (0.2 eV and 25%, with differences under 50% off and 85% right in sign). RPBE met it. Trends between faces are barely tested. No measured case had a halogen, a precursor or a large ligand, or was on Mo or a silicide.", "A random 162 steps were searched again on PET-MAD alone, about three times as hard and from another seed. In rev-vdW-DF2 its top was over 0.1 eV lower (about 14% of a typical barrier) in 24, and that much higher in 11. Only 10 of the lower ones were converged saddles that lead to the products, and those were at most 0.5 eV lower.", "As a test of the program alone, VASP made r²SCAN+rVV10 single points on the same structures for 1099 steps of smaller fragments without spin. Its barriers differed from our DFT code's by a mean 0.004 eV (0.6% of their mean size), and by at most 0.03."], "outcome": "The top is a saddle that was converged on DFT's forces, with a negative curvature along its mode. DFT relaxations from its two sides gave the structures before and after it. Those could stop at 0.05 eV/Å, so either may be a shelf and no true minimum.", "top_above_the_reactants_eV": {"rev-vdW-DF2": 1.77, "r²SCAN+rVV10": 1.9, "optB88-vdW": 1.76, "RPBE": 1.72, "range": "0.18 eV, 10% of their mean size (0.14 eV without RPBE)"}, "reaction_energy_eV": {"rev-vdW-DF2": 1.15, "r²SCAN+rVV10": 1.31, "optB88-vdW": 0.99, "RPBE": 0.58, "range": "0.73 eV, 72% of their mean size (0.32 eV without RPBE)", "signs": "agree"}, "rates": {"about": "By transition-state theory, at kT/h over the highest in free energy of the top and the two sides, with no tunnelling, diffusion or count of equivalent paths. Where two fragments meet, a constant is per site, and is to be multiplied by both coverages. The adsorbate's atoms vibrate harmonically on a rigid slab, with imaginary modes and those under 50 cm⁻¹ raised to that, which understates the entropy of what is loosely bound.", "°C": [200, 300, 400], "forward": {"rev-vdW-DF2_zero_point_change_to_the_top_eV": -0.05, "rev-vdW-DF2_prefactor_over_the_top_at_300_°C_per_s": "8.7e+12", "log10_rate_constant_per_s": {"rev-vdW-DF2": [-5.4, -2.2, 0.1], "r²SCAN+rVV10": [-6.8, -3.3, -0.8], "optB88-vdW": [-5.3, -2.0, 0.2], "RPBE": [-4.8, -1.7, 0.5], "range": [2.0, 1.6, 1.3], "range_without_RPBE": [1.5, 1.3, 1.0]}}, "backward": {"rev-vdW-DF2_zero_point_change_to_the_top_eV": -0.06, "rev-vdW-DF2_prefactor_over_the_top_at_300_°C_per_s": "4.6e+11", "log10_rate_constant_per_s": {"rev-vdW-DF2": [5.7, 6.7, 7.5], "r²SCAN+rVV10": [5.9, 6.9, 7.6], "optB88-vdW": [4.1, 5.4, 6.3], "RPBE": [0.1, 2.1, 3.5], "range": [5.8, 4.8, 4.1], "range_without_RPBE": [1.8, 1.5, 1.3]}}}, "in_rev-vdW-DF2": {"apart": {"cyclo[CCHCHCHCHCH]*": "C to 3 Ru; C to 1 Ru (×5)", "O*": "O to 3 Ru", "cyclo[CCCHCHCHCH]*": "C to 2 Ru (×2)", "OH*": "O to 3 Ru"}, "along_the_path": {"before": {"eV_against_the_top_on_the_structures_mesh": -1.39, "parting_C2–H3_Å": 1.09, "forming_H3–O12_Å": 2.31, "bonded": "C to 3 Ru; C to 1 Ru (×5); O to 3 Ru"}, "top": {"eV_against_the_top_on_the_structures_mesh": 0.0, "parting_C2–H3_Å": 2.11, "forming_H3–O12_Å": 0.99, "bonded": "C to 3 Ru; C to 1 Ru (×5); O to 2 Ru"}, "after": {"eV_against_the_top_on_the_structures_mesh": -0.12, "parting_C2–H3_Å": 2.72, "forming_H3–O12_Å": 0.98, "bonded": "C to 2 Ru; C to 1 Ru (×5); O to 2 Ru"}}, "at_the_top": {"bonds_to_the_slab_Å": {"C1–Ru(s)": [2.13, 2.32, 2.49], "C2–Ru(s)": [1.97], "C4–Ru(s)": [2.46], "C6–Ru(s)": [2.31], "C8–Ru(s)": [2.36], "C10–Ru(s)": [2.17], "O12–Ru(s)": [2.13, 2.14]}, "own_bonds_Å": {"C1–C2": 1.42, "C2–C4": 1.44, "C4–C6": 1.42, "C6–C8": 1.46, "C1–C10": 1.46, "C8–C10": 1.43}, "bader_charge_e": -1.19, "bader_charges_e": {"C1": -0.26, "C2": -0.28, "C4": -0.08, "C6": -0.1, "C8": -0.11, "C10": -0.1, "O12": -1.04}, "work_function_eV": {"clean": 5.3, "with_it": 4.62}, "d_band_centre_of_the_bonded_atoms_when_clean_eV": -1.46, "largest_move_of_a_slab_atom_Å": 0.14, "wavenumbers_cm-1": "57i 125 137 148 220 230 284 386 405 426 470 552 567 660 707 741 781 790 827 858 883 910 927 1004 1103 1108 1254 1288 1305 1368 1384 3026 3034 3038 3071 3224", "structure_Å": "C1 0.00 0.00 1.70; C2 -1.07 -0.92 1.87; H3 -2.96 -0.01 2.14; C4 -0.87 -2.30 2.23; H5 -1.70 -2.91 2.58; C6 0.46 -2.79 2.30; H7 0.66 -3.76 2.77; C8 1.56 -1.83 2.25; H9 2.54 -2.17 2.58; C10 1.31 -0.42 2.17; H11 2.07 0.30 2.51; O12 -3.74 0.40 1.67; Ru(s) -1.49 -0.95 -0.05; Ru(s) -0.09 1.44 0.13; Ru(s) 1.37 -0.94 0.07; Ru(s) -0.08 -3.29 0.12; Ru(s) -4.16 -0.89 0.02; Ru(s) -2.86 1.41 0.01"}}, "run_times": ["a search for a fragment's poses with the learned potential PET-MAD (75 atoms): 335 s on 16 vCPUs (AMD EPYC).", "a search for a step's saddles with the learned potential PET-MAD (76 atoms): 1,026 s on 16 vCPUs (AMD EPYC).", "rev-vdW-DF2 search for a saddle and its ends in our DFT code, with the learned potential PET-MAD choosing the steps, 2 runs (76 atoms): 440 to 964 s each on 16 vCPUs (AMD EPYC).", "rev-vdW-DF2 relaxation of a slab in our DFT code (64 atoms): 29 s on 16 vCPUs (AMD EPYC).", "rev-vdW-DF2 single point on a slab in our DFT code, with a search for lower electronic states, 3 runs (64 to 76 atoms): 18 to 319 s each on 16 vCPUs (AMD EPYC).", "r²SCAN+rVV10 single point on a slab in our DFT code, with a search for lower electronic states, 2 runs (64 to 76 atoms): 115 to 125 s each on 16 vCPUs (AMD EPYC).", "optB88-vdW single point on a slab in our DFT code, with a search for lower electronic states, 2 runs (64 to 76 atoms): 35 to 63 s each on 16 vCPUs (AMD EPYC).", "RPBE single point on a slab in our DFT code, with a search for lower electronic states, 2 runs (64 to 76 atoms): 31 to 57 s each on 16 vCPUs (AMD EPYC).", "searches for saddles and their ends with a learned potential, and not DFT (76 atoms): 19 s on one shared H100.", "rev-vdW-DF2 force constants of an adsorbate by finite differences in our DFT code, 2 runs (76 atoms): 453 to 720 s each on 16 vCPUs (AMD EPYC)."]}